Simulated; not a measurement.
{"formula": "C5H3N2S2", "space_group": "P2_1", "property": "relaxed structure and formation energy", "method": {"name": "r²SCAN+rVV10", "program": "dft", "known_error": "On molecular and organic crystals with hydrogen in our tests, none with a Hubbard U, it put 14 formation energies 0.1 eV per atom below their measured enthalpies, and made volumes 5% too small, on average. Its competing phases and elements may have used any of our builds. Put on one zero, their energies agreed within 0.13 meV per atom in nine of ten, but about one magnetic run in fifty ended in another state."}, "notes": ["DFT took every step of the relaxation. No distortion of lower symmetry was looked for, except any that an order of spins or orbitals brings, so the crystal may be unstable against one.", "The hull is built from a list of measured and predicted phases of these elements, in the same method. Most of those were relaxed by a learned potential and then loosely by DFT, which in a few left the potential's cell as it was.", "The formation energy leaves out zero-point energy, which matters with so much hydrogen.", "The cohesive energy is relative to free atoms, and not to free molecules.", "An organic compound can lie far above the hull and still keep, since its bonds change only over high barriers.", "A label such as C1 counts that element's sites, in the structure's order.", "The formation energy is relative to graphite, H₂ molecules, N₂ molecules and orthorhombic S₈.", "Another structure of this formula may hold other molecules, as an isomer does, and then isn't a form of the same compound.", "Its gap is called direct or indirect in the zone of the magnetic cell, which is twice as large as the crystal's primitive cell and folds its bands.", "r²SCAN+rVV10 can choose the wrong magnetic order, or give one to a crystal that really has none."], "caution": "Some of these results are doubtful; see the notes after them.", "values": {"formation_energy_eV_per_atom": 0.197, "energy_above_hull_meV_per_atom": 342, "cohesive_energy_eV_per_atom": 4.91, "band_gap_eV": 0.66, "gap_is_direct": false, "least_direct_gap_eV": 0.72, "density_g_per_cm3": 1.86, "volume_Å3_per_atom": 11.57, "magnetic_order": "antiferromagnetic", "kind_of_order_is_decided_in_this_method": true, "net_moment_μB_per_formula_unit": 0.0, "dimensions_of_bonding": 0, "is_polar": true, "nearest_neighbours_Å": {"C–H": 1.08, "C–N": 1.33, "C–C": 1.39, "N–S": 1.64}, "neighbours": {"C1 and C3": "1 H at 1.08 Å and 2 C at 1.39 Å (C–C–C 117 to 120°)", "C2": "2 C at 1.39 and 1.41 Å (118° apart) and 1 S at 1.72 Å", "C4": "1 N at 1.33 Å, 1 C at 1.41 Å (N–C–C 125°) and 1 S at 1.75 Å", "C5": "1 H at 1.09 Å, 1 N at 1.34 Å and 1 C at 1.39 Å (N–C–C 123°)", "H1, H2 and H3": "1 C at 1.08 to 1.09 Å", "N1": "2 S at 1.64 and 1.65 Å (114° apart)", "N2": "2 C at 1.33 and 1.34 Å (116° apart)", "S1 and S2": "1 N at 1.64 to 1.65 Å and 1 C at 1.72 to 1.75 Å (N–S–C 100°)"}, "lowest_mixture_of_other_formulas": [{"formula": "(NH4)2S5", "space_group": "P2_1/c", "share_of_atoms": 0.469, "formation_energy_eV_per_atom": -0.3, "structure_is_from": "the Materials Project"}, {"formula": "C", "share_of_atoms": 0.417}, {"formula": "N2", "space_group": "P4_2/mnm", "share_of_atoms": 0.104, "formation_energy_eV_per_atom": -0.047, "structure_is_from": "the Materials Project"}, {"formula": "S", "share_of_atoms": 0.01}], "energy_above_that_mixture_meV_per_atom": 342}, "measured": ["Measured at an unlisted temperature: a = 6.126 Å, b = 14.477 Å, c = 7.216 Å and β = 111.22° (Alberola et al., Crystal Growth & Design, 2008; COD 4503323). The relaxed volume is 6.9% smaller. The relaxed crystal is more symmetric than the measured one: its cell's shape differs by strains of up to 2.2%, and its atoms are displaced by up to 0.34 Å. The measured crystal has twice as many atoms in its primitive cell.", "Measured: volume 12.43 Å³/atom (296 K, diffraction)."], "structure": {"cell": {"a": 3.464, "b": 14.319, "c": 5.787, "beta": 104.62}, "sites": [["C", "2a", 0.0175, 0.9663, 0.6016], ["C", "2a", 0.073, 0.8723, 0.661], ["C", "2a", 0.1139, 0.0305, 0.7866], ["C", "2a", 0.224, 0.8484, 0.9037], ["C", "2a", 0.2633, 0, 0.0202], ["H", "2a", 0.0737, 0.1043, 0.7493], ["H", "2a", 0.0969, 0.4882, 0.5817], ["H", "2a", 0.3391, 0.05, 0.1661], ["N", "2a", 0.1094, 0.692, 0.6696], ["N", "2a", 0.3206, 0.9097, 0.0809], ["S", "2a", 0.02, 0.2772, 0.5273], ["S", "2a", 0.2666, 0.7277, 0.9477]], "relaxed_in": "r²SCAN+rVV10", "before_relaxation": {"source": "a measured one from the Crystallography Open Database", "space_group": "P2_1", "cell": {"a": 6.126, "b": 14.477, "c": 7.216, "beta": 111.22}, "sites": [["C", "2a", 0.0041, 0, 0.1203], ["C", "2a", 0.0224, 0.4999, 0.3844], ["C", "2a", 0.078, 0.8492, 0.663], ["C", "2a", 0.1203, 0.8506, 0.1573], ["C", "2a", 0.2048, 0.0258, 0.6465], ["C", "2a", 0.2291, 0.0297, 0.1491], ["C", "2a", 0.3126, 0.8679, 0.6971], ["C", "2a", 0.3535, 0.8742, 0.1888], ["C", "2a", 0.3769, 0.9596, 0.689], ["C", "2a", 0.4075, 0.9666, 0.1848], ["H", "2a", 0.1129, 0.5442, 0.9029], ["H", "2a", 0.1353, 0.5461, 0.4117], ["H", "2a", 0.2413, 0.0877, 0.6387], ["H", "2a", 0.2594, 0.0924, 0.1443], ["H", "2a", 0.4404, 0.4855, 0.7943], ["H", "2a", 0.4686, 0.4756, 0.2884], ["N", "2a", 0.0537, 0.4112, 0.8759], ["N", "2a", 0.0907, 0.4123, 0.3777], ["N", "2a", 0.2863, 0.6904, 0.7258], ["N", "2a", 0.3457, 0.6963, 0.2076], ["S", "2a", 0.021, 0.7311, 0.6771], ["S", "2a", 0.0764, 0.7313, 0.1596], ["S", "2a", 0.4646, 0.2792, 0.7764], ["S", "2a", 0.4866, 0.7703, 0.7503]]}}, "notes_on_the_results": {"notes": ["Its volume ends 7% smaller than in the measured structure from which it began. The calculation leaves out thermal and zero-point expansion.", "The crystal's relaxation began in space group P2_1 with 48 atoms in the primitive cell, and ended within 0.03 Å of a smaller cell in that group.", "The strongest bonds, judged by their lengths, form separate C₅H₃N₂S₂ groups, and the shortest contact between those is H–H at 2.30 Å. Between atoms other than H it is N–S at 3.37 Å.", "Started from a learned potential's guess instead, DFT ends with 20 of the 48 atoms over 0.15 Å from the places that are given, by up to 0.29 Å for S, and with other spins. That is 18 meV higher for all 48 atoms together.", "Another structure of this formula, in space group P2_1/c, lies 1 meV per atom below the crystal, which counts as a tie, and has nearly the same volume.", "Where a spin is spread over several atoms, as here, the gap in r²SCAN+rVV10 was typically about half of HSE06's in our tests."]}, "run_times": {"relaxation_and_ground_state": ["The learned potential PET-MAD, first guess at the structure, which DFT may not use (48 atoms): 29 s on 4 vCPUs (AMD EPYC).", "r²SCAN+rVV10 single point, 27 runs: from 12 s (48 atoms, 24 k-points, light settings) to 1.7 min (96 atoms, 12 k-points, spin-polarised, light settings) on 16 vCPUs, summing to 13 min.", "r²SCAN+rVV10 relaxation, 11 runs: from 36 s (48 atoms, 80 k-points, 2 steps) to 5.2 min (96 atoms, 20 k-points, spin-polarised, 11 steps) on 16 vCPUs, summing to 16 min.", "r²SCAN+rVV10 single point with band energies, 3 runs (48 atoms, 80 k-points, spin-polarised): from 87 s (bands at 50 k-points) to 3.3 min (bands at 17 k-points) on 16 vCPUs (Intel Xeon), summing to 7.0 min.", "Together these used 9.6 vCPU-hours."]}}